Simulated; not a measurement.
{"formula": "Y2Ni4RhAs3", "space_group": "P-4m2", "property": "relaxed structure and formation energy", "method": {"name": "r²SCAN", "program": "dft", "known_error": "On compounds other than oxides and halides in our tests, it missed measured formation enthalpies by 0.06 eV per atom and volumes by 1.6% on average. Its competing phases and elements may have used any of our builds. Put on one zero, their energies agreed within 0.13 meV per atom in nine of ten, but about one magnetic run in fifty ended in another state."}, "notes": ["A learned potential took the relaxation's first steps, and DFT finished it. No distortion of lower symmetry was looked for, except any that an order of spins or orbitals brings, so the crystal may be unstable against one.", "The hull is built from a list of measured and predicted phases of these elements, in the same method. Most of those were relaxed by a learned potential and then loosely by DFT, which in a few left the potential's cell as it was.", "In our tests the cohesive energies of 22 transition metals missed by 0.4 eV per atom on average, and a compound carries its elements' errors in proportion.", "The states at the Fermi level are averaged over about 0.1 eV.", "A label such as Ni1 counts that element's sites, in the structure's order.", "Our list of phases has no other structure of this formula, so none was compared."], "values": {"formation_energy_eV_per_atom": -0.76, "energy_above_hull_meV_per_atom": 97, "cohesive_energy_eV_per_atom": 4.85, "band_gap_eV": 0.0, "states_at_fermi_level_per_eV_per_atom": 0.77, "unenhanced_sommerfeld_coefficient_mJ_per_K2_per_mol_of_atoms": 1.83, "density_g_per_cm3": 7.87, "volume_Å3_per_atom": 15.62, "magnetic_order": "none", "dimensions_of_bonding": 3, "is_polar": false, "nearest_neighbours_Å": {"Ni–As": 2.27, "Ni–Rh": 2.43, "Y–Ni": 3.01}, "neighbours": {"Y": "8 Ni (4 at 3.01 and 4 at 3.16 Å), 6 As (4 at 3.04 and 2 at 3.19 Å) and 2 Rh at 3.19 Å [YAs₆ trigonal prism; 1 more As at 3.75 Å]", "Ni1 and Ni2": "4 As at 2.37 Å, 4 Ni at 2.81 Å and 4 Y at 3.16 Å [NiAs₄ tetrahedron, angles 107 to 114°]", "Ni3": "3 As (1 at 2.27 and 2 at 2.43 Å), 2 Rh at 2.43 Å and 4 Y at 3.01 Å", "Rh": "4 Ni at 2.43 Å, 4 As at 2.81 Å and 4 Y at 3.19 Å", "As1": "4 Ni at 2.43 Å, 4 Rh at 2.81 Å and 4 Y at 3.19 Å [distorted AsNi₄Rh₄Y₄ cuboctahedron]", "As2": "5 Ni (1 at 2.27 and 4 at 2.37 Å) and 4 Y at 3.04 Å"}, "shortest_distances_of_other_pairs_Å": {"Y–Y": 3.97, "Rh–Rh": 3.97}, "lowest_mixture_of_other_formulas": [{"formula": "Y6Ni20As13", "space_group": "P-6", "share_of_atoms": 0.362, "formation_energy_eV_per_atom": -0.731, "structure_is_by_analogy": true}, {"formula": "YAs", "space_group": "Fm-3m", "share_of_atoms": 0.229, "formation_energy_eV_per_atom": -1.816, "structure_is_from": "the Materials Project"}, {"formula": "Ni", "share_of_atoms": 0.214}, {"formula": "Y6Rh20As13", "space_group": "P-3", "share_of_atoms": 0.195, "formation_energy_eV_per_atom": -0.912, "structure_is_by_analogy": true}], "energy_above_that_mixture_meV_per_atom": 97}, "structure": {"cell": {"a": 3.969, "c": 9.915}, "sites": [["Y", "2g", 0, 0.5, 0.2486], ["Ni", "1a", 0, 0, 0], ["Ni", "1b", 0.5, 0.5, 0], ["Ni", "2g", 0, 0.5, 0.641], ["Rh", "1c", 0.5, 0.5, 0.5], ["As", "1d", 0, 0, 0.5], ["As", "2g", 0, 0.5, 0.8702]], "relaxed_in": "r²SCAN", "before_relaxation": {"source": "a calculated one from the Alexandria database", "space_group": "P-4m2", "cell": {"a": 3.986, "c": 10.086}, "sites": [["Y", "2g", 0, 0.5, 0.2484], ["Ni", "1a", 0, 0, 0], ["Ni", "1b", 0.5, 0.5, 0], ["Ni", "2g", 0, 0.5, 0.6435], ["Rh", "1c", 0.5, 0.5, 0.5], ["As", "1d", 0, 0, 0.5], ["As", "2g", 0, 0.5, 0.8702]]}}, "notes_on_the_results": {"notes": ["Through its 6 As, Y shares faces with 2 Y, edges with 2 Y, 9 Ni and 2 Rh, and corners with 8 Y (Y–As–Y 128 to 134°), 10 Ni and 4 Rh. Through their 4 As, Ni1 and Ni2 each share edges with 4 Y and 4 Ni, and corners with 8 Y and 8 Ni (Ni–As–Ni 114 to 123°). Through its 3 As, Ni3 shares edges with 5 Y and 2 Rh, and corners with 2 Y, 10 Ni (Ni–As–Ni 109 to 123°) and 4 Rh. Through its 4 As, Rh shares edges with 4 Y, 4 Ni and 4 Rh, and corners with 8 Y, 8 Ni and 4 Rh (Rh–As–Rh 180°).", "The formation energy is relative to hcp Y (ferromagnetic in r²SCAN, unlike the real metal; the moments lower that metal by about 40 meV per Y atom), ferromagnetic fcc Ni, fcc Rh and black As (not its usual form).", "No lower state came from starting with parallel or opposed spins."]}, "run_times": {"relaxation_and_ground_state": ["The learned potential PET-OMat, first guess at the structure, which DFT may not use (10 atoms): 8 s on 4 vCPUs (Intel Xeon).", "r²SCAN single point, 10 runs: from 15 s (10 atoms, 200 k-points, light settings) to 80 s (20 atoms, 98 k-points, spin-polarised, light settings) on 4 vCPUs (Intel Xeon), summing to 6.6 min.", "r²SCAN single point (20 atoms, 128 k-points, spin-polarised, light settings): 19 s on 16 vCPUs (AMD EPYC).", "r²SCAN relaxation (10 atoms, 256 k-points, 5 steps): 46 s on 4 vCPUs (Intel Xeon).", "r²SCAN single point with band energies (10 atoms, 294 k-points, bands at 149 k-points): 8 s on 16 vCPUs (AMD EPYC).", "Together these used 37 vCPU-minutes."]}}